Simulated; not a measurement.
{"formula": "CoRu3Al4", "space_group": "I4/mmm", "property": "electric field gradients and quadrupole couplings", "method": {"name": "r²SCAN", "program": "dft", "known_error": "In our tests on 74 crystals, none a known magnet or with a U, 83 quadrupole couplings lay typically 10% from the measured ones, but small ones can be far off, and in four salts with nearly degenerate d orbitals Fe's Mössbauer splittings were mostly 1.6 to 3 times too large."}, "notes": ["The gradients are for atoms at rest. Vzz is the tensor's principal value of largest size. A coupling is the size of eQVzz/h, for the isotope's tabulated quadrupole moment Q (Stone, IAEA, INDC(NDS)-0833, 2021). A site's number counts its element's sites in the structure's order.", "The remaining notes are on the crystal's structure and ground state.", "r²SCAN puts the magnetic metals Cr, Fe and Co too low in energy beside many of their compounds, so one that has been made can seem unstable, most of all where that element is among its competing phases."], "caution": "Some of these results are doubtful; see the notes after them.", "values": {"sites": {"Co": {"Vzz_1e21_V_per_m2": null}, "Ru1": {"Vzz_1e21_V_per_m2": -2.98, "asymmetry": 0.12, "isotope": "101Ru", "quadrupole_coupling_size_MHz": 33.2, "highest_NQR_line_MHz": 9.92}, "Ru2": {"Vzz_1e21_V_per_m2": null}, "Al": {"Vzz_1e21_V_per_m2": -0.44, "asymmetry": 0.98, "isotope": "27Al", "quadrupole_coupling_size_MHz": 1.55, "highest_NQR_line_MHz": 0.413}}}, "structure": {"cell": {"a": 4.169, "c": 11.846}, "sites": [["Co", "2a", 0, 0, 0], ["Ru", "2b", 0, 0, 0.5], ["Ru", "4e", 0, 0, 0.2493], ["Al", "8g", 0, 0.5, 0.1232]], "relaxed_in": "r²SCAN", "starting_structure": "a calculated one from the Alexandria database"}, "ground_state": {"method": "r²SCAN", "program": "dft", "energy_above_hull_meV_per_atom": 7, "magnetic_order": "antiferromagnetic"}, "notes_on_the_results": {"notes": ["In 10²¹ V/m², Vzz comes out as −0.48 (asymmetry 0.83) at Co and +0.14 (asymmetry 0.70) at Ru2. That isn't given as a value, since it changes much with the k-points.", "At Al, a coarser mesh of k-points changes the gradient by 5%.", "By Löwdin's projections, Al's p orbital along the axis of Vzz holds 0.72 electrons, and the two across it 0.73 each on average. These counts move charge from anions to cations, so they compare only between sites with like neighbours, and to about 0.03 electron. In our tests an imbalance of under 0.2 electron followed the gradient poorly.", "At Ru1, a coarser mesh of k-points may change the gradient by up to a quarter, or by 0.04 × 10²¹ V/m² where it is small.", "The gradients are those of the magnetic state, whose order, uneven filling of the orbitals or slight distortion can give a site a gradient or an asymmetry that the structure's symmetry forbids. Where it makes a site's atoms differ, the largest is given. Vzz runs from ±0.42 to 0.44 at Al. An NQR line leaves out the hyperfine field of that order, which would split it.", "Where the asymmetry is near 1, Vzz's sign and axis say little.", "The remaining notes are on the crystal's structure and ground state.", "Only some starts reach its moments, and DFT often gives such a metal moments that the real one lacks, so this one's may not be real."]}, "run_times": {"this_property": ["r²SCAN single point with electric field gradients, 4 runs (16 atoms, spin-polarised): from 43 s (480 k-points) to 95 s (972 k-points) on 16 vCPUs (AMD EPYC), summing to 4.6 min.", "r²SCAN single point, 2 runs (16 atoms, 576 k-points, spin-polarised): 57 to 98 s each on 16 vCPUs (AMD EPYC).", "Together these used 1.9 vCPU-hours."]}}